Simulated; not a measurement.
{"formula": "CoIrGe", "space_group": "Pnma", "property": "electric field gradients and quadrupole couplings", "method": {"name": "r²SCAN", "program": "dft", "known_error": "These runs use the DFT code's usual PAW data, as the ground state did."}, "notes": ["The gradients are for atoms at rest. Vzz is the tensor's principal value of largest size. A coupling is the size of eQVzz/h, for the isotope's tabulated quadrupole moment Q (Stone, IAEA, INDC(NDS)-0833, 2021).", "Spin–orbit coupling is left out, which can move the gradients at and beside Ir. In our tests it moved some heavy elements' by next to nothing, and Bi's in Bi₂Se₃ by over half.", "The gradients are those of the magnetic state, whose order, uneven filling of the orbitals or slight distortion can give a site a gradient or an asymmetry that the structure's symmetry forbids. Where it makes a site's atoms differ, the largest is given. An NQR line leaves out the hyperfine field of that order, which would split it.", "The remaining notes are on the crystal's structure and ground state.", "r²SCAN puts the magnetic metals Cr, Fe and Co too low in energy beside many of their compounds, so one that has been made can seem unstable, most of all where that element is among its competing phases.", "r²SCAN can give a metal moments that are too large, or that the real one lacks, and can choose the wrong order."], "caution": "Some of these results are doubtful; see the notes after them.", "values": {"sites": {"Co": {"Vzz_1e21_V_per_m2": 2.75, "asymmetry": 0.5, "isotope": "59Co", "quadrupole_coupling_size_MHz": 27.9, "highest_NQR_line_MHz": 5.83}, "Ir": {"Vzz_1e21_V_per_m2": 7.57, "asymmetry": 0.09, "Vzz_axis": "towards a neighbouring Ge", "isotope": "191Ir", "quadrupole_coupling_size_MHz": 149, "highest_NQR_line_MHz": 74.8}, "Ge": {"Vzz_1e21_V_per_m2": 7.92, "asymmetry": 0.08, "isotope": "73Ge", "quadrupole_coupling_size_MHz": 37.6, "highest_NQR_line_MHz": 6.26}}}, "structure": {"cell": {"a": 5.148, "b": 3.987, "c": 7.68}, "sites": [["Co", "4c", 0.0352, 0.25, 0.2268], ["Ir", "4c", 0.1865, 0.25, 0.5589], ["Ge", "4c", 0.1877, 0.25, 0.8876]], "relaxed_in": "r²SCAN", "starting_structure": "a calculated one from the Alexandria database"}, "ground_state": {"method": "r²SCAN", "program": "dft", "energy_above_hull_meV_per_atom": 119, "magnetic_order": "ferromagnetic", "kind_of_order_is_decided_in_this_method": false}, "notes_on_the_results": {"notes": ["Among the atoms of Ir, Vzz lies along 2 different directions.", "By Löwdin's projections in the DFT code, Ir's d orbitals hold 8.16 electrons, and dxy + dx²−y² − (dxz + dyz)/2 − dz² is 0.00, with z along the axis of Vzz. These counts move charge from anions to cations, so they compare only between sites with like neighbours, and to about 0.03 electron. A positive imbalance makes Vzz more positive, but uneven p orbitals, which aren't counted, often outweigh it.", "The gradient at Ir is less sure than the known error says.", "At Co and Ge, a coarser mesh of k-points may change the gradient by up to a quarter, or by 0.04 × 10²¹ V/m² where it is small.", "The remaining notes are on the crystal's structure and ground state.", "The magnetic order is undecided, since the lowest states are too close to rank with confidence."]}, "run_times": {"this_property": ["r²SCAN single point with electric field gradients (12 atoms, 1,188 k-points, spin-polarised): 2.0 min on 16 vCPUs (Intel Xeon).", "r²SCAN single point with electric field gradients on a coarser k-mesh as a check (12 atoms, 560 k-points, spin-polarised): 78 s on 4 vCPUs (Intel Xeon).", "r²SCAN single point (12 atoms, 560 k-points, spin-polarised): 80 s on 16 vCPUs (Intel Xeon).", "Together these used 59 vCPU-minutes."]}}